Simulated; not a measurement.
{"formula": "Cs3PbMn2Br9", "space_group": "P-3m1", "property": "magnetic ordering temperature, exchange couplings and magnons", "method": {"name": "r²SCAN+U+rVV10 (U = 1.7 eV on Mn) fit to collinear orders' energies, with a classical Monte Carlo", "program": "The DFT code and UppASD 6.0.2", "known_error": "On oxides and fluorides with a U it was mostly too low, and came within a quarter of the measured ordering temperature for 7 of 9 in our first test but only 1 of 11 in a second, where it gave 0.1 to 2 times the measured one, and it was far too high for a ferromagnetic iodide."}, "notes": ["The couplings are from the energies of collinear orders, with the relaxed crystal held. 10 runs were made, in cells of up to 30 atoms. The k-meshes have 9 to 18 points.", "The Curie–Weiss temperature is much rougher than an ordering temperature, and can have the wrong sign where couplings compete.", "With the same couplings, quantum spins S would have mean-field and Curie–Weiss temperatures (S + 1)/S times as large as these classical ones.", "With a U the couplings and magnons may still be too strong. Classical spins order too low, which can hide that in the temperature.", "The values leave out spin–orbit coupling.", "The remaining notes are on the crystal's structure and ground state.", "In our tests on five chlorides and bromides, the gap in r²SCAN with a U was up to 1.5 eV too narrow.", "With spin–orbit coupling a gap in r²SCAN+U+rVV10 is usually too narrow, so it needn't be nearer the real one than the gap without.", "r²SCAN+U+rVV10 can choose the wrong magnetic order, or give one to a crystal that really has none."], "caution": "Some of these results are doubtful; see the notes after them.", "values": {"neel_temperature_K": null}, "structure": {"cell": {"a": 7.81, "c": 9.621}, "sites": [["Cs", "1a", 0, 0, 0], ["Cs", "2d", "1/3", "2/3", 0.3308], ["Pb", "1b", 0, 0, 0.5], ["Mn", "2d", "1/3", "2/3", 0.8461], ["Br", "3e", 0.5, 0, 0], ["Br", "6i", 0.1751, 0.8249, 0.6813]], "relaxed_in": "r²SCAN+U+rVV10 (U = 1.7 eV on Mn)", "starting_structure": "a calculated one from the Alexandria database"}, "ground_state": {"method": "r²SCAN+U+rVV10", "program": "dft", "energy_above_hull_meV_per_atom": 26, "magnetic_order": "antiferromagnetic"}, "notes_on_the_results": {"notes": ["The fit is too poor for any of the figures below to be given as a value. Such a misfit comes from couplings of more than two spins, from orbitals that are filled differently in different orders, or from longer couplings than could be fitted.", "They are fitted to E = −Σ J e·e over pairs of unit vectors, so a positive J favours parallel spins. There are 3 couplings, out to 8.0 Å, which take in those of longer bonds. Of the couplings, 1 is too small to tell from none, and taken as none. The fit misses the energies by 1.00 meV per spin, where those energies span 12 meV per spin. The spins are Mn 5.0 μB, by the orders' net moments.", "The chief couplings in meV, each with the first atom's number of such neighbours and how their spins lie: Mn–Mn −3.41 (3 at 5.40 Å, opposed), −0.56 (3 at 8.04 Å, opposed).", "All of one atom's couplings add up to: Mn +11.9 meV. In such a sum each counts as positive where it favours this order. In the model, parallel spins lie 12 meV per spin above this order, with the structure held.", "In the model this order is stable against every small turn, so no spiral, canting or other order lies lower.", "In a classical Monte Carlo (UppASD) it orders at 29 K, against 46 K in mean field. The Curie–Weiss temperature is −46 K for these classical spins.", "Magnons, by UppASD's linear spin-wave theory without anisotropy: their band is 4.8 meV wide, and long waves travel at 2.4 km/s.", "The remaining notes are on the crystal's structure and ground state.", "In rougher runs, whose k-points may differ, another magnetic order lies only 1.3 meV per Mn above the one that is given, and has a gap in r²SCAN+U+rVV10 that is about 0.3 eV narrower."]}, "run_times": {"this_property": ["r²SCAN+U+rVV10 single point, 2 runs (15 atoms, 18 k-points, spin-polarised): 31 to 43 s each on 4 vCPUs (Intel Xeon).", "r²SCAN+U+rVV10 single point, 8 runs (30 atoms, spin-polarised): from 9 s (9 k-points) to 20 s (12 k-points) on 16 vCPUs (Intel Xeon), summing to 2.0 min.", "UppASD, classical Heisenberg Monte Carlo temperature scan with the model's ground state and spin waves (2 spins and 6 couplings per cell, supercells of some thousands of spins): 25 s on 16 vCPUs (AMD EPYC).", "Together these used 43 vCPU-minutes."]}}